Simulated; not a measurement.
{"formula": "Ba2Pd(PO4)2", "space_group": "C2/m", "property": "effective masses", "method": {"name": "r²SCAN without spin–orbit coupling or phonons, as the bare bands' conductivity masses, averaged over each edge's carriers at 300 K", "program": "The DFT code and BoltzTraP2 26.3.1"}, "notes": ["A carrier's mass is the harmonic mean over directions.", "The distance to the next band is the least at one k-point, among the states within 0.1 eV of the edge.", "Values are capped at 50 mₑ. A heavier mass is only rough, and the interpolation's noise can make it far too light.", "Coordinates of k are in the reciprocal axes of the conventional cell.", "The remaining notes are on the crystal's structure and ground state.", "In our tests on compounds of Rh, Ir, Pd, Pt or Au with oxygen or a halogen, the gap in r²SCAN was typically 30 to 50% narrower than HSE06's, which may itself be too wide."], "caution": "Some of these results are doubtful; see the notes after them.", "values": {"electron_mass_mₑ": 2.5, "electron_masses_by_direction_mₑ": {"along b": 0.84, "at 34° from the normal to the bc plane": "over 50", "at 34° from c": "over 50"}, "electron_density_of_states_mass_mₑ": 11, "effective_density_of_conduction_states_at_300_K_per_cm3": 8.8e+20, "conduction_bottom_at": "zone-boundary point k = (0.5, 0.5, 0)", "distance_to_the_next_conduction_band_eV": 3.31, "hole_mass_mₑ": 4.7, "hole_masses_by_direction_mₑ": {"along b": 1.6, "at 29° from a": "over 50", "at 29° from the normal to the ab plane": "over 50"}, "hole_density_of_states_mass_mₑ": 11, "effective_density_of_valence_states_at_300_K_per_cm3": 9.6e+20, "valence_top_at": "zone-boundary point k = (0.5, 0.5, 0)", "distance_to_the_next_valence_band_eV": 0.15}, "structure": {"cell": {"a": 12.248, "b": 5.196, "c": 6.91, "beta": 104.83}, "sites": [["Ba", "4i", 0.3283, 0, 0.2865], ["Pd", "2a", 0, 0, 0], ["P", "4i", 0.3644, 0, 0.7948], ["O", "4i", 0.2446, 0, 0.6555], ["O", "4i", 0.453, 0, 0.6777], ["O", "8j", 0.1274, 0.2597, 0.0649]], "relaxed_in": "r²SCAN", "starting_structure": "a calculated one, made by putting other elements into a structure from the Materials Project or the Crystallography Open Database and relaxing it with the learned potential PET-OMat"}, "ground_state": {"method": "r²SCAN", "program": "dft", "energy_above_hull_meV_per_atom": 6, "magnetic_order": "none"}, "notes_on_the_results": {"notes": ["Electrons, whose edge lies at the zone-boundary point k = (0.5, 0.5, 0): 0.84 mₑ along b, 150 at 34° from the normal to the bc plane and 340 at 34° from c, with a harmonic mean of 2.49. Their density-of-states mass, with all bands and valleys, is 10.7 mₑ. At the edge's own wavevector, the next band lies 3.92 eV higher. Among the states within 0.1 eV of the edge, that vertical distance falls to about 3.31 eV.", "Holes, whose edge lies at the zone-boundary point k = (0.5, 0.5, 0): 1.60 mₑ along b, 110 at 29° from a and 150 at 29° from the normal to the ab plane, with a harmonic mean of 4.68. Their density-of-states mass, with all bands and valleys, is 11.3 mₑ. At the edge's own wavevector, the next band lies 0.26 eV lower. Among the states within 0.1 eV of the edge, that vertical distance falls to about 0.15 eV.", "The gap of these bands, 1.93 eV, is well under HSE06's with spin–orbit coupling, 3.58, so their edges may be other states than the real ones, or have other shapes."], "on_the_method": {"known_error": "We have no test on bands as narrow as its holes', whose masses depend strongly on the functional, and whose real carriers often hop as small polarons."}}, "run_times": {"this_property": ["r²SCAN single point with band energies, 5 runs (13 atoms, 48 k-points): from 4 s (bands at 72 k-points) to 33 s (bands at 320 k-points) on 16 vCPUs, summing to 63 s.", "BoltzTraP2, band interpolation and Boltzmann transport (13 atoms, 4 bands, 597 irreducible k-points): 8 s on 4 vCPUs (AMD EPYC).", "Together these used 17 vCPU-minutes."]}}